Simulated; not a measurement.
{"formula": "CrPd9Sb2", "space_group": "P4/mmm", "property": "relaxed structure and formation energy", "method": {"name": "r²SCAN", "program": "dft", "known_error": "On magnetic metals in our tests, it missed measured formation enthalpies by 0.08 eV per atom and volumes by 2% on average. Its competing phases and elements may have used any of our builds. Put on one zero, their energies agreed within 0.13 meV per atom in nine of ten, but about one magnetic run in fifty ended in another state."}, "notes": ["A learned potential took the relaxation's first steps, and DFT finished it. No distortion of lower symmetry was looked for, except any that an order of spins or orbitals brings, so the crystal may be unstable against one.", "The values with spin–orbit coupling rest on a further run, with no atom moved and the spins started along c. All the others leave it out.", "The hull is built from a list of measured and predicted phases of these elements, in the same method. Most of those were relaxed by a learned potential and then loosely by DFT, which in a few left the potential's cell as it was.", "In our tests the cohesive energies of 22 transition metals missed by 0.4 eV per atom on average, and a compound carries its elements' errors in proportion.", "The states at the Fermi level are averaged over about 0.1 eV.", "A label such as Pd1 counts that element's sites, in the structure's order.", "Our list of phases has no other structure of this formula, so none was compared.", "r²SCAN puts the magnetic metals Cr, Fe and Co too low in energy beside many of their compounds, so one that has been made can seem unstable, most of all where that element is among its competing phases. In our tests, the formation energies of CoSb, Co₂P, Zr₂Co, HfCo₂, FeGe, FeSi and Cr₃Si lay about 0.1 to 0.2 eV per atom above measured ones, but those of Pt's alloys with Cr or Fe (CrPt₃, FePt, FePt₃ and Fe₃Pt) lay about as far below.", "r²SCAN can give a metal moments that are too large, or that the real one lacks, and can choose the wrong order."], "values": {"formation_energy_eV_per_atom": -0.304, "energy_above_hull_meV_per_atom": 34, "cohesive_energy_eV_per_atom": 4.09, "band_gap_eV": 0.0, "states_at_fermi_level_per_eV_per_atom": 0.53, "unenhanced_sommerfeld_coefficient_mJ_per_K2_per_mol_of_atoms": 1.24, "density_g_per_cm3": 11.0, "volume_Å3_per_atom": 15.77, "magnetic_order": "antiferromagnetic", "kind_of_order_is_decided_in_this_method": true, "net_moment_μB_per_formula_unit": 0.0, "formation_energy_with_spin_orbit_eV_per_atom": -0.298, "band_gap_with_spin_orbit_eV": 0.0, "states_at_fermi_level_with_spin_orbit_per_eV_per_atom": 0.53, "dimensions_of_bonding": 3, "is_polar": false, "nearest_neighbours_Å": {"Cr–Pd": 2.78, "Pd–Pd": 2.78, "Pd–Sb": 2.78}, "neighbours": {"Cr": "12 Pd (8 at 2.78 and 4 at 2.82 Å) [cuboctahedron]", "Pd1": "8 Pd at 2.78 Å and 4 Cr at 2.82 Å [cuboctahedron]", "Pd2": "8 Pd (4 at 2.81 and 4 at 2.82 Å) and 4 Sb at 2.89 Å [cuboctahedron]", "Pd3": "8 Pd (4 at 2.81 and 4 at 2.86 Å) and 4 Sb at 2.82 Å [cuboctahedron]", "Pd4": "2 Cr at 2.78 Å, 8 Pd (2 at 2.78, 4 at 2.82 and 2 at 2.86 Å) and 2 Sb at 2.78 Å [cuboctahedron]", "Sb": "12 Pd (4 at 2.78, 4 at 2.82 and 4 at 2.89 Å) [cuboctahedron]"}, "shortest_distances_of_other_pairs_Å": {"Cr–Sb": 3.87, "Cr–Cr": 3.98, "Sb–Sb": 3.98}, "lowest_mixture_of_other_formulas": [{"formula": "Pd20Sb7", "space_group": "R-3", "share_of_atoms": 0.6, "formation_energy_eV_per_atom": -0.439, "structure_is_from": "the Materials Project"}, {"formula": "CrPd3", "space_group": "Pm-3m", "share_of_atoms": 0.333, "formation_energy_eV_per_atom": -0.161, "structure_is_from": "the Materials Project"}, {"formula": "Pd5Sb", "space_group": "C2/m", "share_of_atoms": 0.067, "formation_energy_eV_per_atom": -0.315, "structure_is_by_analogy": true}], "energy_above_that_mixture_meV_per_atom": 34}, "structure": {"cell": {"a": 3.982, "c": 11.934}, "sites": [["Cr", "1a", 0, 0, 0], ["Pd", "1c", 0.5, 0.5, 0], ["Pd", "2e", 0, 0.5, 0.5], ["Pd", "2h", 0.5, 0.5, 0.3339], ["Pd", "4i", 0, 0.5, 0.1621], ["Sb", "2g", 0, 0, 0.3243]], "relaxed_in": "r²SCAN", "before_relaxation": {"source": "a calculated one from the Alexandria database", "space_group": "P4/mmm", "cell": {"a": 4.01, "c": 12.021}, "sites": [["Cr", "1a", 0, 0, 0], ["Pd", "1c", 0.5, 0.5, 0], ["Pd", "2e", 0, 0.5, 0.5], ["Pd", "2h", 0.5, 0.5, 0.3333], ["Pd", "4i", 0, 0.5, 0.1613], ["Sb", "2g", 0, 0, 0.3242]]}}, "notes_on_the_results": {"notes": ["The formation energy is relative to antiferromagnetic bcc Cr, fcc Pd (ferromagnetic in r²SCAN, unlike the real metal; the moments lower that metal by about 10 meV per Pd atom) and rhombohedral Sb."]}, "run_times": {"relaxation_and_ground_state": ["The learned potential PET-OMat, first guess at the structure, which DFT may not use (12 atoms): 9 s on 4 vCPUs (AMD EPYC).", "r²SCAN single point, 2 runs (12 atoms, spin-polarised): 15 s (50 k-points) and 23 s (256 k-points, light settings) on 4 vCPUs (AMD EPYC).", "r²SCAN single point, 8 runs (spin-polarised): from 15 s (24 atoms, 128 k-points, light settings) to 46 s (24 atoms, 294 k-points) on 16 vCPUs (AMD EPYC), summing to 3.0 min.", "r²SCAN relaxation, 2 runs (spin-polarised): 17 s (12 atoms, 196 k-points, 5 steps) and 27 s (24 atoms, 100 k-points, 4 steps) on 16 vCPUs (AMD EPYC).", "r²SCAN single point with band energies (24 atoms, 294 k-points, bands at 72 k-points, spin-polarised): 69 s on 16 vCPUs (AMD EPYC).", "r²SCAN single point with density of states (24 atoms, 75 k-points, 600-point k-mesh for the density of states, spin-polarised): 41 s on 16 vCPUs (AMD EPYC).", "r²SCAN+SOC single point with density of states (24 atoms, 75 k-points, 600-point k-mesh for the density of states): 2.4 min on 16 vCPUs (AMD EPYC).", "Together these used 2.2 vCPU-hours."]}}